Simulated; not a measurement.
{"material": "Pm-3m YPt₃(110) on Pm-3m FeNi₃(110)", "family": "joints between two conductors", "design": {"substrate": "FeNi3", "film": "YPt3", "fit": 1}, "method": "One abrupt interface between two stoichiometric slabs in vacuum, at 0 K, with the film strained to the substrate. Indices are on the axes of each space group's standard setting. Each crystal was relaxed beforehand in r²SCAN+rVV10 in VASP. The learned potential PET-MAD ranked its faces and endings, and with D3 chose the arrangement, and but for magnetic metals and some other magnets set the film's thinning and inner displacements and each slab's far face, which DFT holds as they are. r²SCAN+rVV10 in our DFT code (PAW, 480 eV, dipole correction) relaxed up to 6 Å on each side of the interface, and the same atoms of each slab alone, for up to three pairs of endings. The values are those of the pair with the highest work of separation less the cost of its two cuts, which is the potential's less what the bare slabs gain in DFT.", "check_against_measurements": {"summary": "The works were compared with published values for 30 pairs. The 6 pairs of solid elements, whose values rest on estimated surface energies, were 0.27 J/m² off (root mean square), but the 24 of a metal on a carbide, nitride or boride, mostly measured as liquid drops and then raised by 28% (the median by which the solid metals' calculated surface energies exceed their liquids' measured surface tensions), were 1.3 J/m² too high on average, and their differences hardly beat predicting none (1.15 against 1.26 J/m²). The work functions of 41 faces, nearly all of elements, were 0.31 eV off, and 0.11 eV too low on average. Works between other compounds, and the distance, are unchecked. About a fifth of the library was added after this comparison: most of its magnets, ordered alloys and semimetals, every crystal of over 24 atoms, and those with Pr, Nd or a noble gas.", "properties": {"work of separation": {"bar": "missed, with an error in a change of 1.18 J/m², against a bar of 0.45 and 1.44 for predicting no change", "least_change_taken_as_resolved": "1.45 J/m²"}, "contact potential": {"bar": "missed, with an error in a change of 0.41 eV, against a bar of 0.30 and 0.82 for predicting no change", "least_change_taken_as_resolved": "0.45 eV"}}}, "warnings": ["Nothing tests how far the two crystals would react in time, or whether this interface could be grown. Other faces, endings or oxygen contents can give very different values."], "substrate": {"formula": "FeNi3", "space_group": "Pm-3m", "lattice_lengths_A": [3.505, 3.505, 3.505], "face": "(110)", "cells_in_the_ending": 1, "outer_planes_before_relaxing": "FeNi, Ni₂ at 1.2 Å, FeNi at 2.5 Å", "on_the_relaxed_bare_face": "each element's outermost atom lies at a depth of 0.0 Å for Fe and 0.0 Å for Ni", "bare_work_function_eV": 4.14}, "film": {"formula": "YPt3", "space_group": "Pm-3m", "lattice_lengths_A": [4.088, 4.088, 4.088], "face": "(110)", "cells_in_the_ending": 1, "outer_planes_before_relaxing": "Pt₂, YPt at 1.4 Å, Pt₂ at 2.9 Å", "on_the_relaxed_bare_face": "each element's outermost atom lies at a depth of 0.0 Å for Pt and 1.0 Å for Y", "note": "The lattice lengths are the unstrained crystal's, and the bare levels the strained film's.", "bare_work_function_eV": 4.75}, "fit": "2 cells of YPt₃(110) on 3 of FeNi₃(110), with [1-10] along [1-11], in 52.1 Å² and 92 atoms; the film is strained by +5.0% and +5.0% in the plane and −3.1% along its normal", "values": {"work_of_separation_J_per_m2": 4.36, "shortest_distance_across_A": 2.4, "contact_potential_eV": 0.61}, "standard_errors": {"work_of_separation_J_per_m2": 0.05, "contact_potential_eV": 0.15, "shortest_distance_across_A": 0.01}, "definitions": {"work_of_separation_J_per_m2": "The energy to part the interface into two relaxed slabs, with the film still strained.", "shortest_distance_across_A": "The shortest distance between an atom of the substrate and one of the film.", "contact_potential_eV": "The film's work function less the substrate's, on the bare faces that join.", "standard_errors": "Rough allowances for tied endings, a field in a slab, charge in r²SCAN's bands or a semimetal's gap on the k-mesh. They aren't statistical, and leave out the method's own error."}, "search": ["the learned potential PET-MAD, with D3's dispersion, relaxed 48 placings of 6 pairs of endings, and has a work of separation of 5.12 J/m² for this one", "FeNi₃ ends, before relaxing and in one cell of its face, in FeNi, Ni₂ at 1.2 Å, FeNi at 2.5 Å", "YPt₃ ends, before relaxing and in one cell of its face, in Pt₂, YPt at 1.4 Å, Pt₂ at 2.9 Å", "the potential has no spin, and was given Cr in place of Fe", "in the search, ferromagnetic FeNi₃ kept its bulk's structure throughout"], "other_endings": ["in the same DFT with FeNi₃ ending in Ni₂, FeNi at 1.2 Å, Ni₂ at 2.5 Å, which ranks 0.13 J/m² behind: contact potential +0.32 eV and work of separation 4.26 J/m², with a bare work function of 4.43 eV for FeNi₃ and Pt–Ni nearest across (its joined cell's furthest atom, of Pt, moved 0.56 Å)", "in the same DFT with YPt₃ ending in Pt, YPt at 1.4 Å, Pt₂ at 2.9 Å (the cut goes through a plane of Pt₂, and leaves it partly filled, with Pt), which ranks 0.48 J/m² behind: contact potential +0.11 eV and work of separation 3.91 J/m², with a bare work function of 4.25 eV for YPt₃ and Pt–Fe nearest across (its joined cell's furthest atom, of Pt, moved 0.79 Å)", "another pair of endings ties with the first, in this ranking or in the potential's alone, so its values could have come first"], "bonding": "shortest distance across 2.40 Å (Pt–Fe, the film's atom first); contacts within 1.17 times their covalent radii and 0.7 Å of both atoms' shortest: Pt–Fe 19.2 per nm² at 2.40–3.11 Å, Pt–Ni 23.0 per nm² at 2.41–2.84 Å", "structure": {"cell_A": [[3.505, 4.956, 0.0], [-7.009, 4.956, 0.0], [0.0, 0.0, 35.84]], "symbols": "Ni Ni Fe Ni Ni Ni Fe Ni Ni Ni Fe Ni Ni Ni Fe Ni Ni Ni Fe Ni Ni Ni Fe Ni Ni Ni Fe Ni Ni Ni Fe Ni Ni Ni Fe Ni Ni Ni Fe Ni Ni Ni Fe Ni Ni Ni Fe Ni Ni Ni Fe Ni Ni Ni Fe Ni Ni Ni Fe Ni Y Pt Pt Pt Y Pt Pt Pt Y Pt Pt Pt Y Pt Pt Pt Y Pt Pt Pt Y Pt Pt Pt Y Pt Pt Pt Y Pt Pt Pt", "substrate_atoms": 60, "positions_from_the_learned_potential_A": [[-5.26, 3.72, 6.79], [-1.75, 6.2, 6.79], [-3.5, 4.96, 8.03], [-3.5, 7.43, 8.03], [-1.75, 6.2, 9.27], [-5.26, 3.72, 9.27], [-3.5, 7.43, 10.51], [-3.5, 4.96, 10.51], [-1.75, 8.67, 11.75], [-1.75, 6.2, 11.75], [-3.5, 4.96, 12.99], [-3.5, 7.43, 12.99], [-1.75, 6.2, 14.23], [-5.26, 3.72, 14.23], [-3.5, 7.43, 15.47], [-3.5, 4.96, 15.47], [-5.26, 3.72, 16.7], [-1.75, 6.2, 16.7], [-3.5, 4.96, 17.94], [-3.5, 7.43, 17.94], [1.75, 3.72, 6.79], [-5.26, 6.2, 6.79], [0.0, 0.0, 8.03], [-0.0, 2.48, 8.03], [-5.26, 6.2, 9.27], [1.75, 3.72, 9.27], [0.0, 2.48, 10.51], [0.0, 0.0, 10.51], [1.75, 3.72, 11.75], [-5.26, 6.2, 11.75], [0.0, 0.0, 12.99], [0.0, 2.48, 12.99], [-5.26, 6.2, 14.23], [1.75, 3.72, 14.23], [-0.0, 2.48, 15.47], [0.0, 0.0, 15.47], [1.75, 3.72, 16.7], [-5.26, 6.2, 16.7], [0.0, 0.0, 17.94], [-0.0, 2.48, 17.94], [-1.75, 3.72, 6.79], [-1.75, 1.24, 6.79], [-0.0, 4.96, 8.03], [0.0, 7.43, 8.03], [-1.75, 1.24, 9.27], [-1.75, 3.72, 9.27], [-0.0, 7.43, 10.51], [-0.0, 4.96, 10.51], [-1.75, 3.72, 11.75], [-1.75, 1.24, 11.75], [-0.0, 4.96, 12.99], [-0.0, 7.43, 12.99], [-1.75, 1.24, 14.23], [-1.75, 3.72, 14.23], [0.0, 7.43, 15.47], [-0.0, 4.96, 15.47], [-1.75, 3.72, 16.7], [-1.75, 1.24, 16.7], [-0.0, 4.96, 17.94], [0.0, 7.43, 17.94], [-0.01, 1.24, 29.05], [1.75, 3.72, 28.9], [-0.88, 3.71, 27.83], [0.88, 6.2, 27.83], [1.75, 3.72, 26.26], [0.0, 1.24, 26.35], [0.89, 6.22, 24.9], [-0.89, 3.7, 24.9], [0.01, 1.25, 23.59], [1.74, 3.73, 23.45], [-0.89, 3.74, 22.05], [0.89, 6.17, 22.06], [1.68, 3.68, 20.62], [0.01, 1.1, 20.91], [1.55, 6.12, 19.27], [-1.55, 3.79, 19.27], [-3.51, 3.72, 29.05], [-1.75, 6.19, 28.9], [-4.39, 6.19, 27.83], [-2.63, 8.68, 27.83], [-1.76, 6.2, 26.26], [-3.5, 3.72, 26.35], [-2.61, 8.69, 24.9], [-4.4, 6.17, 24.9], [-3.51, 3.71, 23.59], [-1.74, 6.18, 23.44], [-4.37, 6.26, 22.08], [-2.64, 8.6, 22.08], [-1.68, 6.22, 20.62], [-3.52, 3.85, 20.91], [-2.0, 8.63, 19.31], [-5.01, 6.24, 19.3]], "relaxed_positions_A": [[-5.26, 3.72, 6.79], [-1.75, 6.2, 6.79], [-3.5, 4.96, 8.03], [-3.5, 7.43, 8.03], [-1.75, 6.2, 9.27], [-5.26, 3.72, 9.27], [-3.5, 7.43, 10.51], [-3.5, 4.96, 10.51], [-1.75, 8.67, 11.75], [-1.75, 6.2, 11.75], [-3.51, 4.95, 12.99], [-3.51, 7.43, 12.98], [-1.75, 6.19, 14.21], [-5.26, 3.72, 14.23], [-3.51, 7.43, 15.43], [-3.49, 4.95, 15.47], [-5.28, 3.74, 16.71], [-1.75, 6.19, 16.68], [-3.38, 4.91, 17.96], [-3.51, 7.43, 17.79], [1.75, 3.72, 6.79], [-5.26, 6.2, 6.79], [0.0, 0.0, 8.03], [0.0, 2.48, 8.03], [-5.26, 6.2, 9.27], [1.75, 3.72, 9.27], [0.0, 2.48, 10.51], [0.0, 0.0, 10.51], [1.75, 3.72, 11.75], [-5.26, 6.2, 11.75], [-0.0, 0.0, 12.99], [-0.0, 2.48, 12.99], [-5.26, 6.19, 14.23], [1.75, 3.72, 14.21], [0.01, 2.47, 15.49], [-0.01, 0.0, 15.47], [1.75, 3.72, 16.68], [-5.24, 6.17, 16.7], [-0.13, 0.04, 17.96], [0.12, 2.44, 17.96], [-1.75, 3.72, 6.79], [-1.75, 1.24, 6.79], [0.0, 4.96, 8.03], [0.0, 7.43, 8.03], [-1.75, 1.24, 9.27], [-1.75, 3.72, 9.27], [0.0, 7.43, 10.51], [0.0, 4.96, 10.51], [-1.75, 3.72, 11.75], [-1.75, 1.24, 11.75], [-0.0, 4.96, 12.98], [-0.0, 7.43, 12.99], [-1.76, 1.24, 14.23], [-1.75, 3.71, 14.23], [-0.02, 7.45, 15.49], [-0.0, 4.96, 15.43], [-1.72, 3.69, 16.7], [-1.79, 1.26, 16.7], [-0.0, 4.96, 17.85], [-0.12, 7.48, 17.97], [-0.01, 1.24, 29.04], [1.75, 3.71, 28.89], [-0.88, 3.71, 27.83], [0.87, 6.2, 27.83], [1.75, 3.72, 26.25], [-0.0, 1.24, 26.35], [0.89, 6.22, 24.9], [-0.89, 3.69, 24.9], [0.0, 1.25, 23.58], [1.74, 3.72, 23.43], [-0.88, 3.74, 22.07], [0.88, 6.17, 22.07], [1.68, 3.69, 20.61], [0.02, 1.12, 20.88], [1.46, 6.16, 19.33], [-1.47, 3.76, 19.33], [-3.51, 3.72, 29.04], [-1.75, 6.19, 28.89], [-4.39, 6.19, 27.83], [-2.63, 8.68, 27.83], [-1.76, 6.19, 26.25], [-3.51, 3.72, 26.35], [-2.62, 8.69, 24.9], [-4.4, 6.17, 24.9], [-3.52, 3.71, 23.58], [-1.75, 6.19, 23.43], [-4.36, 6.27, 22.08], [-2.66, 8.6, 22.09], [-1.69, 6.22, 20.61], [-3.53, 3.83, 20.88], [-2.11, 8.64, 19.34], [-4.91, 6.23, 19.34]], "largest_force_eV_per_A": 0.057}, "run_times": ["structure search with the learned potential PET-MAD and D3 (92 atoms): 143 s on 16 vCPUs (Intel Xeon).", "r²SCAN+rVV10 relaxation of a slab in our DFT code, 7 runs (32 to 92 atoms): 50 to 2,045 s each on 16 vCPUs (AMD EPYC, Intel Xeon).", "r²SCAN+rVV10 single point of a slab in our DFT code, 3 runs (92 atoms): 425 to 524 s each on 60 vCPUs (Intel Xeon).", "r²SCAN+rVV10 single point of a slab in our DFT code, 4 runs (32 to 60 atoms): 21 to 342 s each on 16 vCPUs (AMD EPYC, Intel Xeon).", "r²SCAN+rVV10 single point of a slab in our DFT code, with no result as it stopped with an error, 6 runs: 563 to 978 s each on 16 vCPUs (AMD EPYC, Intel Xeon)."]}